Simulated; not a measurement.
{"formula": "Li2CeThTe4", "space_group": "P2/m", "property": "relaxed structure and formation energy", "method": {"name": "r²SCAN+rVV10", "program": "our DFT code"}, "notes": ["A learned potential took the relaxation's first steps, and DFT finished it. No distortion of lower symmetry was looked for, except any that an order of spins or orbitals brings, so the crystal may be unstable against one.", "The values with spin–orbit coupling rest on a further run, with no atom moved and the spins started along c. All the others leave it out. In our tests on ThN and ThTe, the coupling raised the formation energy by 0.01 eV per atom in our DFT code, but by 0.06 and 0.03 in VASP.", "The hull is built from a list of measured and predicted phases of these elements, in the same method. Most of those were relaxed by a learned potential and then loosely by DFT, which in a few left the potential's cell as it was.", "In our tests the cohesive energies of Th to Cm missed by up to 1 eV per atom.", "The states at the Fermi level are averaged over about 0.1 eV.", "A label such as Li1 counts that element's sites, in the structure's order.", "The formation energy is relative to bcc Li, fcc Ce, fcc Th and trigonal Te.", "Our list of phases has no other structure of this formula, so none was compared.", "r²SCAN leaves the 4f electron of trivalent Ce at the Fermi level, which can make an insulator a metal. A partly filled 4f shell has several states in r²SCAN, and a calculation can end in one that is up to 0.1 eV per atom above the lowest.", "Thorium has no stable isotope, so this crystal is radioactive.", "r²SCAN+rVV10 can give a metal moments that are too large, or that the real one lacks, and can choose the wrong order.", "The moment on Ce is the spin alone, without the orbital moment, which opposes the spin and is usually larger."], "caution": "Some of these results are doubtful; see the notes after them.", "structure": {"cell": {"a": 7.559, "b": 4.389, "c": 7.646, "beta": 109.47}, "sites": [["Li", "1a", 0, 0, 0], ["Li", "1f", 0, 0.5, 0.5], ["Ce", "1e", 0.5, 0.5, 0], ["Th", "1g", 0.5, 0, 0.5], ["Te", "2m", 0.233, 0, 0.7398], ["Te", "2n", 0.2326, 0.5, 0.2476]], "relaxed_in": "r²SCAN+rVV10", "before_relaxation": {"source": "a calculated one from the Alexandria database", "space_group": "P2/m", "cell": {"a": 7.606, "b": 4.388, "c": 7.628, "beta": 109.37}, "sites": [["Li", "1a", 0, 0, 0], ["Li", "1f", 0, 0.5, 0.5], ["Ce", "1e", 0.5, 0.5, 0], ["Th", "1g", 0.5, 0, 0.5], ["Te", "2m", 0.2334, 0, 0.7415], ["Te", "2n", 0.2327, 0.5, 0.2467]]}}, "values": {"formation_energy_eV_per_atom": -1.38, "energy_above_hull_meV_per_atom": 55, "cohesive_energy_eV_per_atom": 4.37, "band_gap_eV": 0.0, "states_at_fermi_level_per_eV_per_atom": 0.55, "unenhanced_sommerfeld_coefficient_mJ_per_K2_per_mol_of_atoms": 1.3, "density_g_per_cm3": 6.23, "volume_Å3_per_atom": 29.89, "magnetic_order": "antiferromagnetic", "kind_of_order_is_decided_in_this_method": false, "net_moment_μB_per_formula_unit": 0.0, "formation_energy_with_spin_orbit_eV_per_atom": -1.374, "band_gap_with_spin_orbit_eV": 0.0, "states_at_fermi_level_with_spin_orbit_per_eV_per_atom": 0.56, "dimensions_of_bonding": 3, "is_polar": false, "nearest_neighbours_Å": {"Li–Te": 3.01, "Th–Te": 3.15, "Ce–Te": 3.19}, "neighbours": {"Li1": "6 Te (4 at 3.04 and 2 at 3.06 Å) [LiTe₆ octahedron, angles 86 to 94°]", "Li2": "6 Te (2 at 3.01 and 4 at 3.02 Å) [LiTe₆ octahedron, angles 87 to 93°]", "Ce": "6 Te (4 at 3.19 and 2 at 3.20 Å) [CeTe₆ octahedron, angles 87 to 93°]", "Th": "6 Te (2 at 3.15 and 4 at 3.17 Å) [ThTe₆ octahedron]", "Te1": "3 Li (2 at 3.02 and 1 at 3.06 Å), 1 Th at 3.15 Å and 2 Ce at 3.19 Å", "Te2": "3 Li (1 at 3.01 and 2 at 3.04 Å), 2 Th at 3.17 Å and 1 Ce at 3.20 Å"}, "lowest_mixture_of_other_formulas": [{"formula": "Li2Te", "space_group": "Fm-3m", "share_of_atoms": 0.375, "formation_energy_eV_per_atom": -1.178, "structure_is_from": "the Materials Project"}, {"formula": "Th7Te12", "space_group": "P-6", "share_of_atoms": 0.317, "formation_energy_eV_per_atom": -1.46, "structure_is_from": "the Materials Project"}, {"formula": "Ce3Te4", "space_group": "I-43d", "share_of_atoms": 0.292, "formation_energy_eV_per_atom": -1.746, "structure_is_from": "the Materials Project"}, {"formula": "ThTe", "space_group": "Pm-3m", "share_of_atoms": 0.017, "formation_energy_eV_per_atom": -1.277, "structure_is_from": "the Materials Project"}], "energy_above_that_mixture_meV_per_atom": 55}, "notes_on_the_results": {"notes": ["Through its 6 Te, Li1 shares edges with 6 Li, 4 Ce and 2 Th, and corners with 6 Th. Through its 6 Te, Li2 shares edges with 6 Li, 2 Ce and 4 Th, and corners with 6 Ce. Through its 6 Te, Ce shares edges with 6 Li, 2 Ce and 4 Th, and corners with 6 Li. Through its 6 Te, Th shares edges with 6 Li, 4 Ce and 2 Th, and corners with 6 Li.", "The magnetic order is undecided, since the states that were compared may fill their orbitals differently."], "on_the_method": {"known_error": "On compounds with a large volume per atom in our tests, it missed measured formation enthalpies by 0.06 eV per atom and volumes by 1.7% on average. Its competing phases and elements may have used any of our builds. Put on one zero, their energies agreed within 0.13 meV per atom in nine of ten, but about one magnetic run in fifty ended in another state."}}, "run_times": {"relaxation_and_ground_state": ["The learned potential PET-MAD, first guess at the structure, which DFT may not use (8 atoms): 14 s on 4 vCPUs (AMD EPYC).", "Our DFT code, r²SCAN+rVV10 single point (8 atoms, 48 k-points, spin-polarised): 1.7 min on 4 vCPUs (Intel Xeon).", "Our DFT code, r²SCAN+rVV10 single point, 17 runs (spin-polarised): from 40 s (8 atoms, 224 k-points, light settings) to 11 min (16 atoms, 210 k-points) on 16 vCPUs (Intel Xeon), summing to 37 min.", "Our DFT code, r²SCAN+rVV10 relaxation (8 atoms, 168 k-points, spin-polarised, 5 steps): 2.6 min on 16 vCPUs (Intel Xeon).", "Our DFT code, r²SCAN+rVV10 single point (8 atoms, 200 k-points, light settings): 15 s on 4 vCPUs (Intel Xeon).", "Our DFT code, r²SCAN+rVV10 single point with band energies (16 atoms, 210 k-points, bands at 153 k-points, spin-polarised): 4.9 min on 16 vCPUs (Intel Xeon).", "Our DFT code, r²SCAN+rVV10 single point with density of states (16 atoms, 40 k-points, 320-point k-mesh for the density of states, spin-polarised): 2.9 min on 16 vCPUs (Intel Xeon).", "Our DFT code, r²SCAN+rVV10+SOC single point with density of states, 2 runs (16 atoms, 40 k-points, 320-point k-mesh for the density of states): 23 to 67 min each on 16 vCPUs (Intel Xeon).", "Together these used 37 vCPU-hours."]}}